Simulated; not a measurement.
{"material": "amorphous Fe₅₃Co₃₆Nb₁₁", "nominal_atomic_percent": {"Co": 36.0, "Fe": 53.0, "Nb": 11.0}, "how_its_cells_were_made": "The learned potential PET-OMat-S 1.0 cooled 4 melts of about 100 atoms (starting temperature 1700 to 1800 K) at 13 to 43 K/ps, with its pressure corrected to DFT's, to 45% of their starting temperature, and then to 300 K in a few ps. VASP, in r²SCAN at one k-point, with collinear spin from a ferromagnetic start, then relaxed each glass's atoms and volume at 0 K. So fast a quench leaves more disorder than a real glass has, and the composition may really crystallise or unmix.", "cell": "Number 4 of 4. One cell's values scatter about the glass's.", "atoms_in_the_cell": {"Co": 37, "Fe": 54, "Nb": 11}, "structure": {"method": "A learned potential's quench, relaxed in r²SCAN by VASP.", "cubic_cell_side_angstrom": 10.789, "positions_angstrom": {"Co": [[9.93, 5.58, 1.87], [1.43, 6.04, 2.86], [3.94, 4.6, 5.98], [2.13, 1.8, 3.26], [4.05, 9.06, 5.5], [6.38, 8.78, 10.2], [2.23, 8.38, 9.23], [3.66, 0.07, 7.91], [5.61, 5.86, 7.72], [10.73, 1.72, 4.53], [7.3, 5.4, 6.13], [7.34, 1.31, 6.76], [4.95, 1.63, 0.52], [9.67, 1.54, 6.92], [8.99, 1.15, 0.56], [7.13, 2.66, 0.34], [5.25, 10.73, 4.17], [4.94, 8.28, 3.39], [2.05, 9.17, 0.85], [8.58, 0.64, 4.79], [1.63, 10.65, 9.61], [6.8, 3.95, 9.21], [5.06, 5.83, 2.16], [0.12, 9.53, 7.99], [9.43, 0.13, 2.75], [0.03, 10.52, 0.72], [5.77, 4.54, 4.44], [8.33, 3.6, 7.43], [2.95, 2.96, 1.15], [0.04, 8.14, 2.01], [8.62, 9.65, 9.5], [0.9, 6.45, 8.46], [1.7, 4.45, 9.97], [6.63, 6.62, 3.73], [3.9, 6.42, 4.33], [8.24, 5.66, 8.77], [9.68, 5.66, 6.49]], "Fe": [[5.85, 6.25, 10.03], [6.4, 7.7, 1.48], [9.55, 7.49, 8.23], [1.51, 5.46, 5.28], [2.73, 0.39, 5.14], [3.63, 2.41, 7.05], [0.92, 10.45, 3.03], [2.02, 2.98, 5.31], [10.72, 3.62, 6.21], [0.1, 1.96, 2.08], [4.37, 1.4, 2.66], [8.03, 1.73, 8.98], [8.33, 9.51, 1.14], [5.14, 0.75, 6.34], [8.3, 7.36, 10.55], [5.88, 3.32, 2.4], [0.95, 4.2, 1.38], [0.67, 2.15, 10.57], [5.51, 1.88, 8.83], [9.87, 8.99, 4.18], [8.46, 5.14, 3.89], [3.27, 9.97, 2.89], [7.19, 7.77, 7.97], [6.36, 9.45, 6.08], [8.54, 3.12, 5.2], [5.63, 7.14, 5.78], [7.05, 0.94, 2.24], [0.08, 4.01, 3.74], [10.69, 8.55, 10.22], [2.33, 0.7, 1.09], [1.45, 6.83, 0.38], [5.99, 3.33, 6.68], [3.29, 6.2, 9.27], [5.07, 3.94, 0.12], [10.17, 0.66, 9.23], [10.21, 5.87, 10.29], [2.17, 9.37, 6.96], [8.32, 7.45, 5.43], [3.29, 5.37, 0.75], [9.41, 3.49, 0.34], [10.37, 6.58, 4.22], [2.01, 4.26, 7.58], [6.61, 1.87, 4.44], [4.32, 2.5, 4.75], [8.63, 7.37, 2.59], [3.08, 7.5, 2.21], [6.81, 0.31, 10.62], [0.16, 7.83, 6.27], [5.51, 9.98, 1.66], [4.35, 4.21, 8.61], [6.49, 10.4, 8.33], [8.61, 2.84, 2.68], [0.29, 10.43, 5.6], [4.16, 7.8, 0.18]], "Nb": [[7.29, 9.35, 3.7], [7.43, 5.18, 1.2], [3.17, 4.28, 3.25], [10.39, 3.67, 8.74], [2.96, 6.82, 6.77], [4.67, 8.33, 8.17], [4.19, 10.3, 10.19], [2.99, 2.23, 9.54], [8.77, 9.8, 6.78], [1.81, 8.3, 4.41], [1.28, 1.31, 7.36]]}}, "density": {"method": "The volume that VASP's r²SCAN gave after the learned potential's quench.", "known_error": "Against 31 measured amorphous metals it was 3% high on average, and its root-mean-square error in a change was 9%.", "g_per_cm3": 8.22}}